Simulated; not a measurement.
{"material": "amorphous Si₀.₈Mg₀.₂O₁.₈ on 4H-SiC", "family": "amorphous insulators on GaN and silicon carbide", "design": {"channel": "4H-SiC", "host": "Si", "guest": "Mg", "share": 0.2, "nitrogen": 0}, "what": "one periodic stack of amorphous Si₀.₈Mg₀.₂O₁.₈ and 4H-SiC(0001), with two interfaces", "formula": "Mg8C120H24O84Si152", "method": "Quenched from the melt with the learned potential PET-MAD, and partly relaxed in r²SCAN with the channel's inner planes held. The barriers use this stack's line-up, HSE06 edges for the channel, and dielectric-dependent PBE0 edges for the vibrating glass. The channel is two mirrored halves, whose backs are capped with hydrogen and face each other across a gap.", "check_against_measurements": {"summary": "Barriers for holes were compared with 18 photoemission values from three groups, mostly of simple oxides on GaN. A change of insulator within one group's values was 0.63 eV off, against 1.03 eV for predicting no change, but among the metal oxides alone it was hardly better than predicting no change. Barriers for electrons failed the same check (1.6 eV off, no better than no change), and oxynitrides, the interface's own dipole and the other properties are unchecked.", "properties": {"barrier for holes": {"bar": "missed, with an error in a change of 0.63 eV, where 0.5 was allowed and predicting no change gives 1.03", "least_change_taken_as_resolved": "0.65 eV"}}, "failed": {"barrier for electrons": "an error in a change of 1.63 eV, against a bar of 0.50 and 1.60 for predicting no change"}}, "known_limit": "Against 12 measured cases on GaN and SiC, ten of this method's conduction edges were within about 0.8 eV, as often high as low. MgO's was about 3 eV too low, and that of an oxide of Al and Ti 1.5 eV too high. So a change in the barrier for electrons between insulators was no better than predicting none.", "caveats": ["By our own rule, a cell is partly crystallised if its cations' strongest Bragg peak is over half a perfect crystal's. Glassy ones have 0.15 to 0.4 of it, and some lie between.", "The hybrid's gaps of these glasses can miss those of real films by about 2 eV either way. Silica's is 9.9 eV against a measured 8.9 (Afanas'ev and Stesmans, 2000), and MgO's barriers on GaN are 2.3 eV for holes and 0.1 for electrons, against a measured 1.2 and 2.8 (Supardan and colleagues, 2019)."], "against_photoemission": "This very pair wasn't compared. In the check's SiO₂ on 4H-SiC, the insulator's conduction edge over the channel's valence edge is 0.13 eV above one group's measured value, and the barrier for holes is 0.88 eV above one group's measured value. This design may miss by another amount.", "quench_ps": 13.8, "partly_crystallised": false, "strongest_bragg_peak_of_the_cations": 0.227, "barriers_ev": {"electrons": 2.546, "holes": 3.023}, "r2scan_gap_at_one_k_point_ev": 2.218, "largest_force_left_ev_angstrom": 0.114, "structure_from_learned_potential": {"lattice_angstrom": [[9.228, 5.328, 0.0], [-9.228, 5.328, 0.0], [0.0, 0.0, 46.621]], "sites_fractional": [["Si", 0.0022, 0.4992, 0.5877], ["Si", 0.163, 0.8326, 0.5888], ["Si", 0.0102, 0.0034, 0.5893], ["Si", 0.1671, 0.3352, 0.5854], ["Si", 0.3329, 0.6675, 0.5874], ["Si", 0.3371, 0.1731, 0.5873], ["Si", 0.5004, 0.5061, 0.5852], ["Si", 0.6727, 0.8331, 0.5908], ["Si", 0.5054, 0.0016, 0.5898], ["Si", 0.6612, 0.3402, 0.5893], ["Si", 0.8344, 0.6698, 0.5891], ["Si", 0.8327, 0.1695, 0.5884], ["C", 0.1659, 0.6684, 0.5745], ["C", 0.3351, 0.0011, 0.5767], ["C", 0.1699, 0.1694, 0.574], ["C", 0.3331, 0.5032, 0.5727], ["C", 0.5032, 0.8345, 0.5761], ["C", 0.5004, 0.3374, 0.573], ["C", 0.6698, 0.6693, 0.574], ["C", 0.8387, 0.0036, 0.5764], ["C", 0.6656, 0.1718, 0.5756], ["C", 0.8341, 0.5006, 0.5763], ["C", 0.0002, 0.8346, 0.5743], ["C", 0.9982, 0.3332, 0.5736], ["Si", 0.1663, 0.6672, 0.5339], ["Si", 0.3338, 0.9999, 0.5347], ["Si", 0.1669, 0.1667, 0.5336], ["Si", 0.3334, 0.5008, 0.533], ["Si", 0.5009, 0.8336, 0.5347], ["Si", 0.5003, 0.3337, 0.5332], ["Si", 0.6677, 0.6678, 0.5339], ["Si", 0.8345, 0.0004, 0.5349], ["Si", 0.6661, 0.1678, 0.5344], ["Si", 0.8332, 0.4998, 0.5345], ["Si", 0.9996, 0.8335, 0.5341], ["Si", 0.999, 0.3329, 0.5334], ["C", 0.1667, 0.5, 0.5204], ["C", 0.3333, 0.8333, 0.5204], ["C", 0.1667, 1.0, 0.5204], ["C", 0.3333, 0.3333, 0.5204], ["C", 0.5, 0.6667, 0.5204], ["C", 0.5, 0.1667, 0.5204], ["C", 0.6667, 0.5, 0.5204], ["C", 0.8333, 0.8333, 0.5204], ["C", 0.6667, 1.0, 0.5204], ["C", 0.8333, 0.3333, 0.5204], ["C", 0.0, 0.6667, 0.5204], ["C", 0.0, 0.1667, 0.5204], ["Si", 0.1667, 0.5, 0.4798], ["Si", 0.3333, 0.8333, 0.4798], ["Si", 0.1667, 1.0, 0.4798], ["Si", 0.3333, 0.3333, 0.4798], ["Si", 0.5, 0.6667, 0.4798], ["Si", 0.5, 0.1667, 0.4798], ["Si", 0.6667, 0.5, 0.4798], ["Si", 0.8333, 0.8333, 0.4798], ["Si", 0.6667, 1.0, 0.4798], ["Si", 0.8333, 0.3333, 0.4798], ["Si", 0.0, 0.6667, 0.4798], ["Si", 0.0, 0.1667, 0.4798], ["C", 0.1667, 0.6667, 0.4663], ["C", 0.3333, 0.0, 0.4663], ["C", 0.1667, 0.1667, 0.4663], ["C", 0.3333, 0.5, 0.4663], ["C", 0.5, 0.8333, 0.4663], ["C", 0.5, 0.3333, 0.4663], ["C", 0.6667, 0.6667, 0.4663], ["C", 0.8333, 0.0, 0.4663], ["C", 0.6667, 0.1667, 0.4663], ["C", 0.8333, 0.5, 0.4663], ["C", 0.0, 0.8333, 0.4663], ["C", 0.0, 0.3333, 0.4663], ["Si", 0.1667, 0.6667, 0.4258], ["Si", 0.3333, 0.0, 0.4258], ["Si", 0.1667, 0.1667, 0.4258], ["Si", 0.3333, 0.5, 0.4258], ["Si", 0.5, 0.8333, 0.4258], ["Si", 0.5, 0.3333, 0.4258], ["Si", 0.6667, 0.6667, 0.4258], ["Si", 0.8333, 0.0, 0.4258], ["Si", 0.6667, 0.1667, 0.4258], ["Si", 0.8333, 0.5, 0.4258], ["Si", 0.0, 0.8333, 0.4258], ["Si", 0.0, 0.3333, 0.4258], ["C", 1.0, 0.5, 0.4124], ["C", 0.1667, 0.8333, 0.4124], ["C", 0.0, 0.0, 0.4124], ["C", 0.1667, 0.3333, 0.4124], ["C", 0.3333, 0.6667, 0.4124], ["C", 0.3333, 0.1667, 0.4124], ["C", 0.5, 0.5, 0.4124], ["C", 0.6667, 0.8333, 0.4124], ["C", 0.5, 1.0, 0.4124], ["C", 0.6667, 0.3333, 0.4124], ["C", 0.8333, 0.6667, 0.4124], ["C", 0.8333, 0.1667, 0.4124], ["Si", 1.0, 0.5, 0.3718], ["Si", 0.1667, 0.8333, 0.3718], ["Si", 0.0, 0.0, 0.3718], ["Si", 0.1667, 0.3333, 0.3718], ["Si", 0.3333, 0.6667, 0.3718], ["Si", 0.3333, 0.1667, 0.3718], ["Si", 0.5, 0.5, 0.3718], ["Si", 0.6667, 0.8333, 0.3718], ["Si", 0.5, 1.0, 0.3718], ["Si", 0.6667, 0.3333, 0.3718], ["Si", 0.8333, 0.6667, 0.3718], ["Si", 0.8333, 0.1667, 0.3718], ["C", 0.1667, 0.6667, 0.3583], ["C", 0.3333, 0.0, 0.3583], ["C", 0.1667, 0.1667, 0.3583], ["C", 0.3333, 0.5, 0.3583], ["C", 0.5, 0.8333, 0.3583], ["C", 0.5, 0.3333, 0.3583], ["C", 0.6667, 0.6667, 0.3583], ["C", 0.8333, 0.0, 0.3583], ["C", 0.6667, 0.1667, 0.3583], ["C", 0.8333, 0.5, 0.3583], ["C", 0.0, 0.8333, 0.3583], ["C", 0.0, 0.3333, 0.3583], ["H", 0.1667, 0.6667, 0.3353], ["H", 0.3333, 0.0, 0.3353], ["H", 0.1667, 0.1667, 0.3353], ["H", 0.3333, 0.5, 0.3353], ["H", 0.5, 0.8333, 0.3353], ["H", 0.5, 0.3333, 0.3353], ["H", 0.6667, 0.6667, 0.3353], ["H", 0.8333, 0.0, 0.3353], ["H", 0.6667, 0.1667, 0.3353], ["H", 0.8333, 0.5, 0.3353], ["H", 0.0, 0.8333, 0.3353], ["H", 0.0, 0.3333, 0.3353], ["Si", 0.9981, 0.5007, 0.9972], ["Si", 0.162, 0.8262, 0.9969], ["Si", 0.0049, 0.0038, 0.9997], ["Si", 0.1725, 0.3304, 0.9999], ["Si", 0.3368, 0.6674, 0.001], ["Si", 0.3382, 0.1617, 0.0008], ["Si", 0.4947, 0.4984, 0.0023], ["Si", 0.6676, 0.8402, 0.0026], ["Si", 0.4992, 0.9985, 0.0019], ["Si", 0.6644, 0.338, 0.0005], ["Si", 0.8254, 0.67, 0.9996], ["Si", 0.8324, 0.168, 0.0003], ["C", 0.1662, 0.6649, 0.0122], ["C", 0.3289, 0.9921, 0.0131], ["C", 0.1713, 0.165, 0.0137], ["C", 0.3305, 0.4991, 0.0147], ["C", 0.5003, 0.8347, 0.0153], ["C", 0.4981, 0.3327, 0.0146], ["C", 0.6623, 0.6685, 0.0136], ["C", 0.8379, 0.0041, 0.0141], ["C", 0.6659, 0.17, 0.0137], ["C", 0.8319, 0.5039, 0.0124], ["C", 0.998, 0.8321, 0.0118], ["C", 0.0024, 0.3338, 0.0111], ["Si", 0.1662, 0.6665, 0.0532], ["Si", 0.3317, 0.9977, 0.0539], ["Si", 0.1675, 0.1663, 0.0542], ["Si", 0.3322, 0.4996, 0.0547], ["Si", 0.4997, 0.8335, 0.055], ["Si", 0.4994, 0.3329, 0.0547], ["Si", 0.6663, 0.667, 0.0544], ["Si", 0.8347, 0.0012, 0.0544], ["Si", 0.6667, 0.1676, 0.0542], ["Si", 0.8335, 0.5011, 0.0535], ["Si", 0.9999, 0.8329, 0.0533], ["Si", 0.0007, 0.3339, 0.0531], ["C", 0.1667, 0.5, 0.0674], ["C", 0.3333, 0.8333, 0.0674], ["C", 0.1667, 1.0, 0.0674], ["C", 0.3333, 0.3333, 0.0674], ["C", 0.5, 0.6667, 0.0674], ["C", 0.5, 0.1667, 0.0674], ["C", 0.6667, 0.5, 0.0674], ["C", 0.8333, 0.8333, 0.0674], ["C", 0.6667, 1.0, 0.0674], ["C", 0.8333, 0.3333, 0.0674], ["C", 0.0, 0.6667, 0.0674], ["C", 0.0, 0.1667, 0.0674], ["Si", 0.1667, 0.5, 0.108], ["Si", 0.3333, 0.8333, 0.108], ["Si", 0.1667, 1.0, 0.108], ["Si", 0.3333, 0.3333, 0.108], ["Si", 0.5, 0.6667, 0.108], ["Si", 0.5, 0.1667, 0.108], ["Si", 0.6667, 0.5, 0.108], ["Si", 0.8333, 0.8333, 0.108], ["Si", 0.6667, 1.0, 0.108], ["Si", 0.8333, 0.3333, 0.108], ["Si", 0.0, 0.6667, 0.108], ["Si", 0.0, 0.1667, 0.108], ["C", 0.1667, 0.6667, 0.1215], ["C", 0.3333, 0.0, 0.1215], ["C", 0.1667, 0.1667, 0.1215], ["C", 0.3333, 0.5, 0.1215], ["C", 0.5, 0.8333, 0.1215], ["C", 0.5, 0.3333, 0.1215], ["C", 0.6667, 0.6667, 0.1215], ["C", 0.8333, 0.0, 0.1215], ["C", 0.6667, 0.1667, 0.1215], ["C", 0.8333, 0.5, 0.1215], ["C", 0.0, 0.8333, 0.1215], ["C", 0.0, 0.3333, 0.1215], ["Si", 0.1667, 0.6667, 0.162], ["Si", 0.3333, 0.0, 0.162], ["Si", 0.1667, 0.1667, 0.162], ["Si", 0.3333, 0.5, 0.162], ["Si", 0.5, 0.8333, 0.162], ["Si", 0.5, 0.3333, 0.162], ["Si", 0.6667, 0.6667, 0.162], ["Si", 0.8333, 0.0, 0.162], ["Si", 0.6667, 0.1667, 0.162], ["Si", 0.8333, 0.5, 0.162], ["Si", 0.0, 0.8333, 0.162], ["Si", 0.0, 0.3333, 0.162], ["C", 1.0, 0.5, 0.1754], ["C", 0.1667, 0.8333, 0.1754], ["C", 0.0, 0.0, 0.1754], ["C", 0.1667, 0.3333, 0.1754], ["C", 0.3333, 0.6667, 0.1754], ["C", 0.3333, 0.1667, 0.1754], ["C", 0.5, 0.5, 0.1754], ["C", 0.6667, 0.8333, 0.1754], ["C", 0.5, 1.0, 0.1754], ["C", 0.6667, 0.3333, 0.1754], ["C", 0.8333, 0.6667, 0.1754], ["C", 0.8333, 0.1667, 0.1754], ["Si", 1.0, 0.5, 0.216], ["Si", 0.1667, 0.8333, 0.216], ["Si", 0.0, 0.0, 0.216], ["Si", 0.1667, 0.3333, 0.216], ["Si", 0.3333, 0.6667, 0.216], ["Si", 0.3333, 0.1667, 0.216], ["Si", 0.5, 0.5, 0.216], ["Si", 0.6667, 0.8333, 0.216], ["Si", 0.5, 1.0, 0.216], ["Si", 0.6667, 0.3333, 0.216], ["Si", 0.8333, 0.6667, 0.216], ["Si", 0.8333, 0.1667, 0.216], ["C", 0.1667, 0.6667, 0.2296], ["C", 0.3333, 0.0, 0.2296], ["C", 0.1667, 0.1667, 0.2296], ["C", 0.3333, 0.5, 0.2296], ["C", 0.5, 0.8333, 0.2296], ["C", 0.5, 0.3333, 0.2296], ["C", 0.6667, 0.6667, 0.2296], ["C", 0.8333, 0.0, 0.2296], ["C", 0.6667, 0.1667, 0.2296], ["C", 0.8333, 0.5, 0.2296], ["C", 0.0, 0.8333, 0.2296], ["C", 0.0, 0.3333, 0.2296], ["H", 0.1667, 0.6667, 0.2525], ["H", 0.3333, 0.0, 0.2525], ["H", 0.1667, 0.1667, 0.2525], ["H", 0.3333, 0.5, 0.2525], ["H", 0.5, 0.8333, 0.2525], ["H", 0.5, 0.3333, 0.2525], ["H", 0.6667, 0.6667, 0.2525], ["H", 0.8333, 0.0, 0.2525], ["H", 0.6667, 0.1667, 0.2525], ["H", 0.8333, 0.5, 0.2525], ["H", 0.0, 0.8333, 0.2525], ["H", 0.0, 0.3333, 0.2525], ["O", 0.8702, 0.8598, 0.8238], ["O", 0.6742, 0.8686, 0.9676], ["O", 0.4206, 0.3712, 0.6678], ["O", 0.1861, 0.0958, 0.74], ["Si", 0.7334, 0.7202, 0.9337], ["O", 0.6683, 0.9382, 0.836], ["Si", 0.3224, 0.9387, 0.6923], ["Si", 0.1082, 0.9243, 0.6463], ["O", 0.9323, 0.3271, 0.7804], ["O", 0.3604, 0.7664, 0.9164], ["O", 0.5646, 0.1868, 0.9214], ["O", 0.1621, 0.3495, 0.6201], ["O", 0.9098, 0.0505, 0.8655], ["O", 0.3164, 0.5763, 0.8581], ["Si", 0.211, 0.4167, 0.8481], ["O", 0.4325, 0.9452, 0.829], ["Si", 0.1711, 0.4928, 0.6352], ["Si", 0.355, 0.4699, 0.6811], ["O", 0.6355, 0.3625, 0.6253], ["O", 0.0381, 0.6086, 0.6737], ["O", 0.29, 0.3203, 0.8428], ["O", 0.9165, 0.6101, 0.7228], ["O", 0.1277, 0.4077, 0.8187], ["Si", 0.4067, 0.0209, 0.8562], ["Si", 0.3461, 0.3992, 0.9449], ["O", 0.3995, 0.8398, 0.6859], ["O", 0.8541, 0.8812, 0.9248], ["Si", 0.4078, 0.6675, 0.9335], ["Mg", 0.8693, 0.5481, 0.6511], ["Si", 0.7323, 0.5362, 0.7726], ["O", 0.9218, 0.0552, 0.7084], ["O", 0.9837, 0.872, 0.6705], ["O", 0.1799, 0.8301, 0.7117], ["Si", 0.6786, 0.0901, 0.6449], ["O", 0.3556, 0.2017, 0.6224], ["O", 0.4822, 0.4905, 0.9675], ["Si", 0.7693, 0.0313, 0.702], ["O", 0.2978, 0.9013, 0.8798], ["O", 0.3057, 0.6418, 0.6222], ["Mg", 0.3308, 0.7366, 0.8749], ["Si", 0.8, 0.6677, 0.8769], ["O", 0.805, 0.1479, 0.9652], ["O", 0.5166, 0.285, 0.834], ["O", 0.6391, 0.8722, 0.7154], ["O", 0.1495, 0.8133, 0.9616], ["O", 0.312, 0.1889, 0.794], ["O", 0.4845, 0.6418, 0.6816], ["O", 0.2039, 0.3197, 0.9655], ["Mg", 0.1248, 0.9342, 0.874], ["O", 0.0782, 0.191, 0.7826], ["O", 0.6464, 0.9998, 0.9188], ["O", 0.7657, 0.6155, 0.9122], ["O", 0.1476, 0.828, 0.624], ["Si", 0.7812, 0.3034, 0.7923], ["O", 0.5649, 0.1077, 0.8715], ["Mg", 0.2779, 0.9028, 0.9272], ["O", 0.0874, 0.3325, 0.8728], ["Si", 0.165, 0.1062, 0.773], ["Si", 0.3476, 0.2258, 0.8271], ["O", 0.2903, 0.0785, 0.8483], ["O", 0.4912, 0.4977, 0.6203], ["O", 0.7315, 0.7729, 0.871], ["Si", 0.9029, 0.8368, 0.7897], ["O", 0.3707, 0.1516, 0.9661], ["O", 0.6548, 0.2013, 0.6655], ["O", 0.4196, 0.3224, 0.9265], ["Si", 0.0675, 0.6508, 0.7064], ["O", 0.1347, 0.5613, 0.7223], ["O", 0.0194, 0.4914, 0.6238], ["O", 0.7407, 0.5939, 0.6805], ["O", 0.7911, 0.3933, 0.8218], ["O", 0.1389, 0.9842, 0.9159], ["O", 0.7086, 0.5233, 0.8583], ["O", 0.0247, 0.0223, 0.9651], ["O", 0.7271, 0.1473, 0.7153], ["O", 0.8045, 0.6805, 0.9634], ["O", 0.215, 0.4701, 0.6668], ["O", 0.9705, 0.7428, 0.8751], ["O", 0.5325, 0.008, 0.625], ["Si", 0.7477, 0.5355, 0.712], ["O", 0.2957, 0.4252, 0.7139], ["Si", 0.4791, 0.7635, 0.7017], ["O", 0.5735, 0.6956, 0.9283], ["O", 0.6743, 0.563, 0.7416], ["Si", 0.791, 0.9052, 0.8475], ["Mg", 0.056, 0.9882, 0.7093], ["O", 0.453, 0.0848, 0.7068], ["Si", 0.6562, 0.137, 0.9005], ["O", 0.8822, 0.6743, 0.7839], ["Mg", 0.775, 0.7633, 0.6537], ["Si", 0.9578, 0.1904, 0.8866], ["Si", 0.5061, 0.2574, 0.9446], ["Si", 0.6234, 0.1993, 0.7], ["O", 0.686, 0.8265, 0.6245], ["O", 0.0754, 0.9464, 0.7878], ["O", 0.314, 0.4986, 0.9239], ["Si", 0.2547, 0.5258, 0.7339], ["O", 0.8383, 0.6682, 0.6237], ["O", 0.7312, 0.3831, 0.7689], ["O", 0.8002, 0.8591, 0.7688], ["O", 0.0549, 0.01, 0.6235], ["O", 0.6701, 0.1348, 0.7995], ["O", 0.983, 0.5052, 0.9632], ["Si", 0.0177, 0.0143, 0.9303], ["Mg", 0.9502, 0.6368, 0.9421], ["Si", 0.0889, 0.345, 0.7865], ["O", 0.8184, 0.1755, 0.6237], ["O", 0.2156, 0.4629, 0.7657], ["Si", 0.6634, 0.0031, 0.953], ["O", 0.8277, 0.2284, 0.8937], ["O", 0.669, 0.36, 0.7094], ["Si", 0.4782, 0.3556, 0.636], ["O", 0.6464, 0.3472, 0.9654], ["O", 0.366, 0.6752, 0.9668], ["O", 0.5229, 0.8532, 0.7859], ["O", 0.63, 0.5083, 0.8014], ["O", 0.4078, 0.6847, 0.7329], ["Mg", 0.6117, 0.8041, 0.7571], ["O", 0.0171, 0.1534, 0.916], ["Si", 0.5767, 0.9664, 0.8104], ["O", 0.258, 0.9951, 0.6666], ["O", 0.515, 0.9935, 0.9664], ["O", 0.7172, 0.0006, 0.6681], ["Si", 0.6668, 0.4349, 0.8287]]}, "structure_after_r2scan": {"lattice_angstrom": [[9.228, 5.328, 0.0], [-9.228, 5.328, 0.0], [0.0, 0.0, 46.621]], "sites_fractional": [["Si", 0.0015, 0.498, 0.5874], ["Si", 0.1619, 0.8312, 0.5884], ["Si", 0.0086, 0.0017, 0.5889], ["Si", 0.1658, 0.3336, 0.5853], ["Si", 0.3315, 0.6657, 0.5872], ["Si", 0.3358, 0.1715, 0.5871], ["Si", 0.4991, 0.5044, 0.5851], ["Si", 0.6712, 0.8316, 0.5904], ["Si", 0.5038, 0.9997, 0.5893], ["Si", 0.6602, 0.3383, 0.5889], ["Si", 0.8332, 0.6681, 0.5887], ["Si", 0.8312, 0.1679, 0.5884], ["C", 0.1653, 0.6675, 0.5743], ["C", 0.334, 0.9999, 0.5765], ["C", 0.1687, 0.1681, 0.5739], ["C", 0.3323, 0.5017, 0.5727], ["C", 0.5017, 0.8329, 0.5758], ["C", 0.4994, 0.336, 0.5728], ["C", 0.6684, 0.6677, 0.5739], ["C", 0.8375, 0.0026, 0.5763], ["C", 0.6646, 0.1703, 0.5754], ["C", 0.8334, 0.4993, 0.5761], ["C", 0.9989, 0.8332, 0.5741], ["C", 0.997, 0.3315, 0.5735], ["Si", 0.1662, 0.667, 0.5339], ["Si", 0.3336, 0.9997, 0.5347], ["Si", 0.1667, 0.1666, 0.5336], ["Si", 0.3334, 0.5006, 0.5331], ["Si", 0.5005, 0.833, 0.5347], ["Si", 0.5002, 0.3335, 0.5332], ["Si", 0.6674, 0.6674, 0.5339], ["Si", 0.8344, 0.0002, 0.5349], ["Si", 0.666, 0.1677, 0.5344], ["Si", 0.8331, 0.4994, 0.5344], ["Si", 0.9992, 0.8331, 0.534], ["Si", 0.9987, 0.3325, 0.5335], ["C", 0.1667, 0.5, 0.5204], ["C", 0.3333, 0.8333, 0.5204], ["C", 0.1667, 1.0, 0.5204], ["C", 0.3333, 0.3333, 0.5204], ["C", 0.5, 0.6667, 0.5204], ["C", 0.5, 0.1667, 0.5204], ["C", 0.6667, 0.5, 0.5204], ["C", 0.8333, 0.8333, 0.5204], ["C", 0.6667, 1.0, 0.5204], ["C", 0.8333, 0.3333, 0.5204], ["C", 0.0, 0.6667, 0.5204], ["C", 0.0, 0.1667, 0.5204], ["Si", 0.1667, 0.5, 0.4798], ["Si", 0.3333, 0.8333, 0.4798], ["Si", 0.1667, 1.0, 0.4798], ["Si", 0.3333, 0.3333, 0.4798], ["Si", 0.5, 0.6667, 0.4798], ["Si", 0.5, 0.1667, 0.4798], ["Si", 0.6667, 0.5, 0.4798], ["Si", 0.8333, 0.8333, 0.4798], ["Si", 0.6667, 1.0, 0.4798], ["Si", 0.8333, 0.3333, 0.4798], ["Si", 0.0, 0.6667, 0.4798], ["Si", 0.0, 0.1667, 0.4798], ["C", 0.1667, 0.6667, 0.4663], ["C", 0.3333, 0.0, 0.4663], ["C", 0.1667, 0.1667, 0.4663], ["C", 0.3333, 0.5, 0.4663], ["C", 0.5, 0.8333, 0.4663], ["C", 0.5, 0.3333, 0.4663], ["C", 0.6667, 0.6667, 0.4663], ["C", 0.8333, 0.0, 0.4663], ["C", 0.6667, 0.1667, 0.4663], ["C", 0.8333, 0.5, 0.4663], ["C", 0.0, 0.8333, 0.4663], ["C", 0.0, 0.3333, 0.4663], ["Si", 0.1667, 0.6667, 0.4258], ["Si", 0.3333, 0.0, 0.4258], ["Si", 0.1667, 0.1667, 0.4258], ["Si", 0.3333, 0.5, 0.4258], ["Si", 0.5, 0.8333, 0.4258], ["Si", 0.5, 0.3333, 0.4258], ["Si", 0.6667, 0.6667, 0.4258], ["Si", 0.8333, 0.0, 0.4258], ["Si", 0.6667, 0.1667, 0.4258], ["Si", 0.8333, 0.5, 0.4258], ["Si", 0.0, 0.8333, 0.4258], ["Si", 0.0, 0.3333, 0.4258], ["C", 1.0, 0.5, 0.4124], ["C", 0.1667, 0.8333, 0.4124], ["C", 0.0, 0.0, 0.4124], ["C", 0.1667, 0.3333, 0.4124], ["C", 0.3333, 0.6667, 0.4124], ["C", 0.3333, 0.1667, 0.4124], ["C", 0.5, 0.5, 0.4124], ["C", 0.6667, 0.8333, 0.4124], ["C", 0.5, 1.0, 0.4124], ["C", 0.6667, 0.3333, 0.4124], ["C", 0.8333, 0.6667, 0.4124], ["C", 0.8333, 0.1667, 0.4124], ["Si", 1.0, 0.5, 0.3718], ["Si", 0.1667, 0.8333, 0.3718], ["Si", 0.0, 0.0, 0.3718], ["Si", 0.1667, 0.3333, 0.3718], ["Si", 0.3333, 0.6667, 0.3718], ["Si", 0.3333, 0.1667, 0.3718], ["Si", 0.5, 0.5, 0.3718], ["Si", 0.6667, 0.8333, 0.3718], ["Si", 0.5, 1.0, 0.3718], ["Si", 0.6667, 0.3333, 0.3718], ["Si", 0.8333, 0.6667, 0.3718], ["Si", 0.8333, 0.1667, 0.3718], ["C", 0.1667, 0.6667, 0.3583], ["C", 0.3333, 0.0, 0.3583], ["C", 0.1667, 0.1667, 0.3583], ["C", 0.3333, 0.5, 0.3583], ["C", 0.5, 0.8333, 0.3583], ["C", 0.5, 0.3333, 0.3583], ["C", 0.6667, 0.6667, 0.3583], ["C", 0.8333, 0.0, 0.3583], ["C", 0.6667, 0.1667, 0.3583], ["C", 0.8333, 0.5, 0.3583], ["C", 0.0, 0.8333, 0.3583], ["C", 0.0, 0.3333, 0.3583], ["H", 0.1667, 0.6667, 0.3353], ["H", 0.3333, 0.0, 0.3353], ["H", 0.1667, 0.1667, 0.3353], ["H", 0.3333, 0.5, 0.3353], ["H", 0.5, 0.8333, 0.3353], ["H", 0.5, 0.3333, 0.3353], ["H", 0.6667, 0.6667, 0.3353], ["H", 0.8333, 0.0, 0.3353], ["H", 0.6667, 0.1667, 0.3353], ["H", 0.8333, 0.5, 0.3353], ["H", 0.0, 0.8333, 0.3353], ["H", 0.0, 0.3333, 0.3353], ["Si", 0.9977, 0.5, 0.9969], ["Si", 0.1615, 0.8259, 0.9968], ["Si", 0.004, 0.0029, 0.9996], ["Si", 0.1721, 0.3298, 0.9995], ["Si", 0.3359, 0.6668, 0.0005], ["Si", 0.3384, 0.1618, 0.0005], ["Si", 0.4944, 0.498, 0.002], ["Si", 0.6667, 0.839, 0.0023], ["Si", 0.4986, 0.9981, 0.0016], ["Si", 0.6643, 0.3377, 0.0004], ["Si", 0.8248, 0.6694, 0.9997], ["Si", 0.8317, 0.1671, 0.9999], ["C", 0.166, 0.6644, 0.012], ["C", 0.3287, 0.9923, 0.0129], ["C", 0.1707, 0.1645, 0.0135], ["C", 0.3303, 0.4989, 0.0144], ["C", 0.4993, 0.8337, 0.015], ["C", 0.498, 0.3328, 0.0145], ["C", 0.6617, 0.6679, 0.0135], ["C", 0.8372, 0.0032, 0.0139], ["C", 0.6657, 0.1696, 0.0135], ["C", 0.8319, 0.5036, 0.0123], ["C", 0.9976, 0.8318, 0.0118], ["C", 0.0018, 0.3329, 0.0109], ["Si", 0.1664, 0.6663, 0.0531], ["Si", 0.3316, 0.9976, 0.0538], ["Si", 0.1676, 0.1662, 0.0539], ["Si", 0.3321, 0.4995, 0.0544], ["Si", 0.4994, 0.8332, 0.0548], ["Si", 0.4993, 0.3328, 0.0545], ["Si", 0.6659, 0.6668, 0.0543], ["Si", 0.8347, 0.001, 0.0542], ["Si", 0.6666, 0.1675, 0.054], ["Si", 0.8334, 0.501, 0.0534], ["Si", 0.9999, 0.8327, 0.0532], ["Si", 0.0007, 0.3335, 0.053], ["C", 0.1667, 0.5, 0.0674], ["C", 0.3333, 0.8333, 0.0674], ["C", 0.1667, 1.0, 0.0674], ["C", 0.3333, 0.3333, 0.0674], ["C", 0.5, 0.6667, 0.0674], ["C", 0.5, 0.1667, 0.0674], ["C", 0.6667, 0.5, 0.0674], ["C", 0.8333, 0.8333, 0.0674], ["C", 0.6667, 1.0, 0.0674], ["C", 0.8333, 0.3333, 0.0674], ["C", 0.0, 0.6667, 0.0674], ["C", 0.0, 0.1667, 0.0674], ["Si", 0.1667, 0.5, 0.108], ["Si", 0.3333, 0.8333, 0.108], ["Si", 0.1667, 1.0, 0.108], ["Si", 0.3333, 0.3333, 0.108], ["Si", 0.5, 0.6667, 0.108], ["Si", 0.5, 0.1667, 0.108], ["Si", 0.6667, 0.5, 0.108], ["Si", 0.8333, 0.8333, 0.108], ["Si", 0.6667, 1.0, 0.108], ["Si", 0.8333, 0.3333, 0.108], ["Si", 0.0, 0.6667, 0.108], ["Si", 0.0, 0.1667, 0.108], ["C", 0.1667, 0.6667, 0.1215], ["C", 0.3333, 0.0, 0.1215], ["C", 0.1667, 0.1667, 0.1215], ["C", 0.3333, 0.5, 0.1215], ["C", 0.5, 0.8333, 0.1215], ["C", 0.5, 0.3333, 0.1215], ["C", 0.6667, 0.6667, 0.1215], ["C", 0.8333, 0.0, 0.1215], ["C", 0.6667, 0.1667, 0.1215], ["C", 0.8333, 0.5, 0.1215], ["C", 0.0, 0.8333, 0.1215], ["C", 0.0, 0.3333, 0.1215], ["Si", 0.1667, 0.6667, 0.162], ["Si", 0.3333, 0.0, 0.162], ["Si", 0.1667, 0.1667, 0.162], ["Si", 0.3333, 0.5, 0.162], ["Si", 0.5, 0.8333, 0.162], ["Si", 0.5, 0.3333, 0.162], ["Si", 0.6667, 0.6667, 0.162], ["Si", 0.8333, 0.0, 0.162], ["Si", 0.6667, 0.1667, 0.162], ["Si", 0.8333, 0.5, 0.162], ["Si", 0.0, 0.8333, 0.162], ["Si", 0.0, 0.3333, 0.162], ["C", 1.0, 0.5, 0.1754], ["C", 0.1667, 0.8333, 0.1754], ["C", 0.0, 0.0, 0.1754], ["C", 0.1667, 0.3333, 0.1754], ["C", 0.3333, 0.6667, 0.1754], ["C", 0.3333, 0.1667, 0.1754], ["C", 0.5, 0.5, 0.1754], ["C", 0.6667, 0.8333, 0.1754], ["C", 0.5, 1.0, 0.1754], ["C", 0.6667, 0.3333, 0.1754], ["C", 0.8333, 0.6667, 0.1754], ["C", 0.8333, 0.1667, 0.1754], ["Si", 1.0, 0.5, 0.216], ["Si", 0.1667, 0.8333, 0.216], ["Si", 0.0, 0.0, 0.216], ["Si", 0.1667, 0.3333, 0.216], ["Si", 0.3333, 0.6667, 0.216], ["Si", 0.3333, 0.1667, 0.216], ["Si", 0.5, 0.5, 0.216], ["Si", 0.6667, 0.8333, 0.216], ["Si", 0.5, 1.0, 0.216], ["Si", 0.6667, 0.3333, 0.216], ["Si", 0.8333, 0.6667, 0.216], ["Si", 0.8333, 0.1667, 0.216], ["C", 0.1667, 0.6667, 0.2296], ["C", 0.3333, 0.0, 0.2296], ["C", 0.1667, 0.1667, 0.2296], ["C", 0.3333, 0.5, 0.2296], ["C", 0.5, 0.8333, 0.2296], ["C", 0.5, 0.3333, 0.2296], ["C", 0.6667, 0.6667, 0.2296], ["C", 0.8333, 0.0, 0.2296], ["C", 0.6667, 0.1667, 0.2296], ["C", 0.8333, 0.5, 0.2296], ["C", 0.0, 0.8333, 0.2296], ["C", 0.0, 0.3333, 0.2296], ["H", 0.1667, 0.6667, 0.2525], ["H", 0.3333, 0.0, 0.2525], ["H", 0.1667, 0.1667, 0.2525], ["H", 0.3333, 0.5, 0.2525], ["H", 0.5, 0.8333, 0.2525], ["H", 0.5, 0.3333, 0.2525], ["H", 0.6667, 0.6667, 0.2525], ["H", 0.8333, 0.0, 0.2525], ["H", 0.6667, 0.1667, 0.2525], ["H", 0.8333, 0.5, 0.2525], ["H", 0.0, 0.8333, 0.2525], ["H", 0.0, 0.3333, 0.2525], ["O", 0.8656, 0.8504, 0.8228], ["O", 0.6722, 0.8668, 0.9673], ["O", 0.4161, 0.3673, 0.6677], ["O", 0.1802, 0.0835, 0.7391], ["Si", 0.7294, 0.7162, 0.9339], ["O", 0.6734, 0.9396, 0.8366], ["Si", 0.3151, 0.9317, 0.6922], ["Si", 0.1041, 0.9186, 0.6457], ["O", 0.9154, 0.3007, 0.7807], ["O", 0.3553, 0.7597, 0.9149], ["O", 0.5748, 0.1947, 0.9211], ["O", 0.1608, 0.3475, 0.6199], ["O", 0.9161, 0.0396, 0.8652], ["O", 0.3104, 0.5695, 0.8561], ["Si", 0.2063, 0.4083, 0.8468], ["O", 0.4253, 0.9233, 0.8315], ["Si", 0.1686, 0.4901, 0.6349], ["Si", 0.3492, 0.4642, 0.6811], ["O", 0.6342, 0.3604, 0.625], ["O", 0.0287, 0.602, 0.6732], ["O", 0.2877, 0.3145, 0.841], ["O", 0.9086, 0.6032, 0.7225], ["O", 0.1172, 0.3933, 0.818], ["Si", 0.3982, 0.0117, 0.8565], ["Si", 0.3466, 0.3977, 0.9447], ["O", 0.3907, 0.8309, 0.6861], ["O", 0.8513, 0.8758, 0.9243], ["Si", 0.4042, 0.6641, 0.9329], ["Mg", 0.8604, 0.54, 0.6504], ["Si", 0.726, 0.5261, 0.7725], ["O", 0.913, 0.0451, 0.7079], ["O", 0.9791, 0.8656, 0.6698], ["O", 0.1709, 0.823, 0.7112], ["Si", 0.6744, 0.0861, 0.6446], ["O", 0.3543, 0.1998, 0.6222], ["O", 0.4824, 0.4911, 0.967], ["Si", 0.7613, 0.0243, 0.7018], ["O", 0.2875, 0.8941, 0.8799], ["O", 0.3039, 0.6382, 0.622], ["Mg", 0.3299, 0.7333, 0.8729], ["Si", 0.7943, 0.6586, 0.8772], ["O", 0.8038, 0.1462, 0.9648], ["O", 0.5115, 0.2755, 0.8336], ["O", 0.6301, 0.8665, 0.7156], ["O", 0.1471, 0.8115, 0.9615], ["O", 0.3093, 0.1787, 0.7929], ["O", 0.478, 0.6361, 0.682], ["O", 0.2045, 0.3191, 0.9652], ["Mg", 0.1162, 0.9286, 0.8738], ["O", 0.0747, 0.1799, 0.7816], ["O", 0.6425, 0.9961, 0.9187], ["O", 0.7587, 0.6095, 0.9124], ["O", 0.1443, 0.8236, 0.6235], ["Si", 0.7693, 0.2894, 0.7924], ["O", 0.5553, 0.101, 0.8719], ["Mg", 0.2709, 0.8934, 0.9264], ["O", 0.0865, 0.3228, 0.872], ["Si", 0.1614, 0.0951, 0.7722], ["Si", 0.3434, 0.2173, 0.826], ["O", 0.2837, 0.0683, 0.8469], ["O", 0.4896, 0.4944, 0.6203], ["O", 0.726, 0.7631, 0.8701], ["Si", 0.8992, 0.8272, 0.7889], ["O", 0.3733, 0.1526, 0.9658], ["O", 0.6488, 0.1961, 0.6652], ["O", 0.4216, 0.3221, 0.9262], ["Si", 0.059, 0.6441, 0.7058], ["O", 0.1272, 0.5546, 0.7212], ["O", 0.018, 0.4892, 0.6234], ["O", 0.7331, 0.5887, 0.6805], ["O", 0.7854, 0.3835, 0.8216], ["O", 0.1343, 0.9787, 0.9157], ["O", 0.7047, 0.513, 0.8587], ["O", 0.0222, 0.0192, 0.965], ["O", 0.7217, 0.1424, 0.715], ["O", 0.8029, 0.6792, 0.9635], ["O", 0.2107, 0.4665, 0.6667], ["O", 0.9652, 0.7345, 0.8755], ["O", 0.5299, 0.0046, 0.6245], ["Si", 0.7398, 0.5288, 0.7118], ["O", 0.2874, 0.4176, 0.7137], ["Si", 0.4704, 0.7561, 0.7021], ["O", 0.5712, 0.6955, 0.9278], ["O", 0.6665, 0.5534, 0.7417], ["Si", 0.791, 0.8974, 0.8472], ["Mg", 0.0459, 0.9764, 0.7087], ["O", 0.4468, 0.0776, 0.7065], ["Si", 0.6538, 0.1323, 0.9], ["O", 0.877, 0.6644, 0.7832], ["Mg", 0.7718, 0.7595, 0.653], ["Si", 0.9569, 0.1808, 0.8857], ["Si", 0.509, 0.2583, 0.9444], ["Si", 0.6169, 0.193, 0.6997], ["O", 0.6844, 0.8255, 0.6241], ["O", 0.0721, 0.9355, 0.787], ["O", 0.3132, 0.4954, 0.9234], ["Si", 0.2446, 0.5175, 0.7336], ["O", 0.8358, 0.6652, 0.6234], ["O", 0.7244, 0.3725, 0.7687], ["O", 0.799, 0.8514, 0.7675], ["O", 0.0533, 0.0063, 0.6231], ["O", 0.6503, 0.123, 0.8001], ["O", 0.9823, 0.5035, 0.9629], ["Si", 0.014, 0.0092, 0.9303], ["Mg", 0.9505, 0.6383, 0.9428], ["Si", 0.0771, 0.3297, 0.786], ["O", 0.8148, 0.1728, 0.6237], ["O", 0.1985, 0.4511, 0.7649], ["Si", 0.6618, 0.0017, 0.9529], ["O", 0.8228, 0.2145, 0.891], ["O", 0.6615, 0.3535, 0.7089], ["Si", 0.4765, 0.3528, 0.6359], ["O", 0.648, 0.3495, 0.9653], ["O", 0.3622, 0.6741, 0.966], ["O", 0.5221, 0.8411, 0.7873], ["O", 0.6264, 0.5005, 0.8016], ["O", 0.399, 0.6761, 0.7333], ["Mg", 0.6081, 0.796, 0.7573], ["O", 0.0134, 0.1479, 0.9159], ["Si", 0.5714, 0.9555, 0.8116], ["O", 0.2535, 0.9884, 0.6662], ["O", 0.5141, 0.9932, 0.9661], ["O", 0.7096, 0.9949, 0.668], ["Si", 0.6622, 0.426, 0.8289]]}, "definitions": "The barrier for holes is the channel's valence edge less the insulator's, and that for electrons is the insulator's conduction edge less the channel's. By our own rule, the glass's valence edge passes over one filled level for every 20 anions, which in oxides usually puts it 0.2 to 0.7 eV under the highest, and with nitrogen can put it further. Its conduction edge passes over up to as many empty levels that are spread over fewer than ten atoms.", "run_times": ["r²SCAN and HSE06 on the channel's crystal (8 atoms): 8 s on 16 vCPUs (Intel Xeon).", "melt, quench and vibrations of the glass with PET-MAD, 6 runs (112 atoms): 4,597 to 8,632 s each on 4 vCPUs (AMD EPYC).", "r²SCAN relaxation of the glass in the DFT code, 6 runs (112 atoms): 106 to 1,488 s each on 16 vCPUs (AMD EPYC, Intel Xeon).", "levels of the glass in the DFT code, once with HSE06 and twice with dielectric-dependent PBE0, 6 runs (112 atoms): 199 to 477 s each on 16 vCPUs (AMD EPYC, Intel Xeon).", "melt and quench of the insulator on the channel with PET-MAD, 10 runs (292 atoms): 1,307 to 2,851 s each on 16 vCPUs (AMD EPYC).", "r²SCAN relaxation of the stack in the DFT code, 10 runs (388 atoms): 196 to 830 s each on 16 vCPUs (AMD EPYC, Intel Xeon)."]}